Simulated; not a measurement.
{"formula": "Cs2PdI6", "space_group": "Fm-3m", "property": "orbital make-up of the electronic states", "method": {"name": "r²SCAN+rVV10, with Löwdin's projections of the states", "program": "our DFT code", "known_error": "In our tests on 61 crystals, our DFT code and VASP agreed within 0.05 eV on a centre and 1 point on a share nine times in ten, but another choice of orbitals often changes a share by 10 to 60% of itself, and typically moves a centre by 0.1 eV, or by 0.3 for an early metal's d and 0.7 for a metal's p."}, "notes": ["Our DFT code projects the states on free atoms' orbitals, made orthogonal by Löwdin's method, and our own script averages over energy, so counts and shares are approximate.", "A shell's centre is the mean energy of the middle 80% of its filled states, over all its element's atoms, and its marks are the means around their 10% and 90% points. Its count includes its share of the bonds, so a formally empty shell has one too.", "Energies are from the Fermi level, and states are counted down to −12 eV, or −17 for Cs 5p and I 5p. A shell may have gaps between its marks, so its centre is a mean and needn't be a level. Weight in a distant band can pull a mark far out, and the centre too.", "Densities of states are of both spins, and are converged to about 5%, except beside narrow peaks and in dips. Those at the Fermi level are averaged over about 0.1 eV, so beside a steep edge they take in its tail.", "The empty d shell of Cs isn't projected on, though those of Ca, Sr and Ba are. So the other atoms' figures take in part of that weight, and can read up to about a fifth higher than they would beside one of those three.", "The rest of the states lies in shells that aren't named, such as most elements' outer s, or in no orbital, as between the atoms. Most metals' empty p shells aren't projected on, so their neighbours' counts and shares take in part of that weight.", "These states are calculated without spin–orbit coupling, which would split Cs 5p and I 5p."], "caution": "The crystal's structure or ground state is in some doubt; see the notes after the results.", "structure": {"cell": {"a": 11.288}, "sites": [["Cs", "8c", 0.25, 0.25, 0.25], ["Pd", "4a", 0, 0, 0], ["I", "24e", 0.2398, 0, 0]], "relaxed_in": "r²SCAN+rVV10", "starting_structure": "a measured one from the Crystallography Open Database"}, "values": {"filled_shells": {"Cs 5p": {"electrons_per_atom": 6.0, "centre_eV": -7.41, "lower_mark_eV": -7.5, "upper_mark_eV": -7.4}, "Pd 4d": {"electrons_per_atom": 8.9, "centre_eV": -3.63, "lower_mark_eV": -4.3, "upper_mark_eV": -1.5}, "I 5p": {"electrons_per_atom": 5.3, "centre_eV": -1.63, "lower_mark_eV": -3.8, "upper_mark_eV": -0.4}}, "states_at_the_fermi_level_per_eV_per_atom": 0.096, "mean_states_per_eV_per_atom_in_ranges_from_the_fermi_level": {"−1.5 to 0 eV": 1.35, "−0.3 to 0 eV": 0.51, "0 to 0.3 eV": 0.061, "0 to 1.5 eV": 0.3}, "shares_at_the_fermi_level_percent": {"I 5p": 95, "Pd 4d": 4, "the rest": 1}, "states_at_the_fermi_level_per_eV_per_atom_of_its_element": {"Pd 4d": 0.034, "I 5p": 0.14}}, "ground_state": {"method": "r²SCAN+rVV10", "program": "our DFT code", "energy_above_hull_meV_per_atom": 0, "magnetic_order": "none"}, "notes_on_the_results": {"notes": ["Within 1.5 eV of the Fermi level the density of states, per eV and atom and averaged over about 0.1 eV, is highest (1.91) at −0.60 eV. It stays above half of that from −1.88 to −0.33 eV, which reaches beyond those 1.5 eV. Within 1.5 eV of the Fermi level it is lowest (0.000) at the upper end of that range.", "The remaining notes are on the crystal's structure and ground state.", "Learned potentials relaxed some other structures of this formula and put them higher, and DFT didn't calculate them, so one may still be lower.", "The ground state's bands, in r²SCAN+rVV10, touch or overlap only slightly, and that functional can close a real gap.", "Spin–orbit coupling takes the ground state's density of states at the Fermi level from 0.10 to 0.07 per eV per atom."]}, "run_times": {"this_property": ["Our DFT code, r²SCAN+rVV10 single point with density of states (9 atoms, 6×6×6 k-mesh, 10×10×10 k-mesh for the density of states): 14 s on 16 vCPUs (AMD EPYC)."]}}